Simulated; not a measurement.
{"formula": "Sr2CoO4", "space_group": "P2_1/c", "property": "relaxed structure and formation energy", "method": {"name": "r²SCAN+U (U = 2.3 eV on Co)", "program": "dft", "known_error": "On oxides and halides with a U in our tests, it missed measured formation enthalpies by 0.03 eV per atom and volumes by 1% on average. Its competing phases and elements may have used any of our builds. Put on one zero, their energies agreed within 0.13 meV per atom in nine of ten, but about one magnetic run in fifty ended in another state."}, "notes": ["A learned potential took the relaxation's first steps, and DFT finished it. No distortion of lower symmetry was looked for, except any that an order of spins or orbitals brings, so the crystal may be unstable against one.", "The hull is built from a list of measured and predicted phases of these elements, in the same method. Most of those were relaxed by a learned potential and then loosely by DFT, which in a few left the potential's cell as it was.", "The energies of the metals with a U, and of O₂, F₂ and Cl₂, each have a shift that is fitted to measured formation enthalpies.", "A label such as Sr1 counts that element's sites, in the structure's order.", "The formation energy is relative to fcc Sr (ferromagnetic in r²SCAN, unlike the real metal; the moments lower that metal by about 8 meV per Sr atom), Co's fitted energy and O₂'s fitted energy.", "Its gap is called direct or indirect in the zone of the magnetic cell, which is twice as large as the crystal's primitive cell and folds its bands.", "In our tests on oxides, the gap in r²SCAN with a U missed measured ones by 0.5 eV on average, and was about as often too wide as too narrow.", "r²SCAN+U can choose the wrong magnetic order, or give one to a crystal that really has none."], "values": {"formation_energy_eV_per_atom": -2.28, "energy_above_hull_meV_per_atom": 0, "band_gap_eV": 1.84, "gap_is_direct": false, "least_direct_gap_eV": 1.86, "density_g_per_cm3": 4.74, "volume_Å3_per_atom": 14.91, "magnetic_order": "antiferromagnetic", "kind_of_order_is_decided_in_this_method": true, "net_moment_μB_per_formula_unit": 0.0, "dimensions_of_bonding": 3, "is_polar": false, "nearest_neighbours_Å": {"Co–O": 1.76, "Sr–O": 2.42}, "neighbours": {"Sr1": "8 O at 2.53 to 2.79 Å", "Sr2": "7 O at 2.42 to 3.08 Å [1 more O at 3.36 Å]", "Co": "4 O at 1.76 to 1.81 Å [CoO₄ tetrahedron, angles 102 to 113°]", "O1 and O2": "1 Co at 1.80 to 1.81 Å and 4 Sr at 2.50 to 2.79 Å", "O3": "1 Co at 1.76 Å and 3 Sr (1 at 2.42, 1 at 2.56 and 1 at 2.71 Å)", "O4": "1 Co at 1.79 Å and 4 Sr (3 at 2.53 to 2.64 and 1 at 3.08 Å)"}, "shortest_distances_of_other_pairs_Å": {"Sr–Co": 3.11, "Sr–Sr": 3.69}, "lowest_mixture_of_other_formulas": [{"formula": "Sr6Co5O15", "space_group": "R3", "share_of_atoms": 0.743, "formation_energy_eV_per_atom": -2.112, "structure_is_from": "the Materials Project"}, {"formula": "SrO", "space_group": "Fm-3m", "share_of_atoms": 0.171, "formation_energy_eV_per_atom": -3.05, "structure_is_from": "the Materials Project"}, {"formula": "SrO2", "space_group": "C2/c", "share_of_atoms": 0.086, "formation_energy_eV_per_atom": -2.196, "structure_is_from": "OQMD"}], "energy_above_that_mixture_meV_per_atom": 0}, "structure": {"cell": {"a": 5.854, "b": 7.226, "c": 11.05, "beta": 116.76}, "sites": [["Sr", "4e", 0.0202, 0.0016, 0.3041], ["Sr", "4e", 0.3008, 0.648, 0.5716], ["Co", "4e", 0.3475, 0.2187, 0.5828], ["O", "4e", 0.1378, 0.1635, 0.1371], ["O", "4e", 0.2667, 0.171, 0.9216], ["O", "4e", 0.271, 0.5185, 0.0626], ["O", "4e", 0.321, 0.7469, 0.305]], "relaxed_in": "r²SCAN+U (U = 2.3 eV on Co)", "before_relaxation": {"source": "a guess, made by putting other elements into another crystal's structure, and relaxing or resizing it with learned potentials", "space_group": "P2_1/c", "cell": {"a": 5.831, "b": 7.203, "c": 11.076, "beta": 116.87}, "sites": [["Sr", "4e", 0.0222, 0.0007, 0.3061], ["Sr", "4e", 0.3043, 0.6457, 0.5712], ["Co", "4e", 0.345, 0.2178, 0.5817], ["O", "4e", 0.1394, 0.1639, 0.1383], ["O", "4e", 0.257, 0.1714, 0.9198], ["O", "4e", 0.2746, 0.5203, 0.0662], ["O", "4e", 0.3231, 0.7422, 0.311]]}}, "notes_on_the_results": {"notes": ["Through its 8 O, Sr1 shares faces with 4 Sr, edges with 3 Sr and 2 Co, and corners with 4 Sr and 4 Co. Through its 7 O, Sr2 shares faces with 2 Sr, edges with 4 Sr and 2 Co, and corners with 6 Sr and 3 Co. Through its 4 O, Co shares edges with 4 Sr, and corners with 7 Sr.", "The SrO₂ in the mixture lies 9 meV per atom below a measured form, which is in space group I4/mmm (COD 1010114).", "Another structure of this formula, one from the Materials Project in space group C2/m, is level with the crystal, and its volume is about 12% smaller.", "Another structure of this formula, one from the Materials Project in space group I4/mmm, lies 12 meV per atom above the crystal.", "The relaxed crystal is itself among the listed phases, one built by analogy with a form of Ba₂CoO₄.", "Occupations of the d shells' natural orbitals, out of 1 for each spin, with U = 2.3 eV on Co: Co, majority 1.00 × 2, 0.99 × 3 and minority 0.44, 0.43, 0.42, 0.33, 0.32."]}, "run_times": {"relaxation_and_ground_state": ["The learned potential PET-OMat, first guess at the structure, which DFT may not use (28 atoms): 11 s on 4 vCPUs (AMD EPYC).", "r²SCAN+U single point, 16 runs (spin-polarised): from 7 s (28 atoms, 24 k-points) to 69 s (56 atoms, 48 k-points) on 16 vCPUs, summing to 5.0 min.", "r²SCAN+U single point, 5 runs (28 atoms, light settings): from 18 s (18 k-points) to 39 s (18 k-points, spin-polarised) on 4 vCPUs (Intel Xeon), summing to 2.6 min.", "r²SCAN+U relaxation (28 atoms, 24 k-points, spin-polarised, 5 steps): 16 s on 16 vCPUs (AMD EPYC).", "r²SCAN+U single point with band energies, 2 runs (56 atoms, 48 k-points, spin-polarised): 1.8 min (bands at 52 k-points) and 2.9 min (bands at 102 k-points) on 16 vCPUs (AMD EPYC).", "Together these used 2.8 vCPU-hours."]}}